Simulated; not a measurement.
{"formula": "Cs6I3Cl2F", "space_group": "C2/m", "property": "Bader charges", "method": {"name": "r²SCAN+rVV10, with Bader's analysis of the density", "program": "our DFT code", "known_error": "In our tests on over 100 crystals, our DFT code's and VASP's mean charges of an element differed by 0.01 e in the median, and by about 0.3 e at most, in perchlorates, where our DFT code's match a calculation with all the electrons."}, "notes": ["A Bader charge is not an oxidation state: in a salt it's usually smaller, and in an alloy it also counts how the atoms share the space.", "Our own script averages the atoms' charges, and gives any maximum of the density on a bond between two like atoms of a non-metal or metalloid to those atoms.", "The values leave out spin–orbit coupling.", "The remaining notes are on the crystal's structure and ground state.", "The gap of a halide in r²SCAN+rVV10 is typically 25 to 35% too narrow, by our tests.", "With spin–orbit coupling a gap in r²SCAN+rVV10 is usually too narrow, so it needn't be nearer the real one than the gap without."], "structure": {"cell": {"a": 8.669, "b": 14.942, "c": 8.748, "beta": 109.24}, "sites": [["Cs", "4i", 0.2643, 0, 0.7143], ["Cs", "8j", 0.2186, 0.3473, 0.7005], ["I", "2a", 0, 0, 0], ["I", "4g", 0, 0.3206, 0], ["Cl", "4h", 0, 0.1638, 0.5], ["F", "2d", 0, 0.5, 0.5]], "relaxed_in": "r²SCAN+rVV10", "starting_structure": "a calculated one from the Alexandria database"}, "values": {"mean_charges_e": {"Cs": 0.83, "I": -0.8, "Cl": -0.86, "F": -0.9}, "mean_basin_volumes_Å3": {"Cs": 40.1, "I": 61.0, "Cl": 39.6, "F": 21.1}}, "ground_state": {"method": "r²SCAN+rVV10", "program": "our DFT code", "energy_above_hull_meV_per_atom": 71, "magnetic_order": "none"}, "notes_on_the_results": {"notes": ["The basins leave out 2% of the cell, where the density is under 0.001 electrons per bohr³."]}, "run_times": {"this_property": ["Our DFT code, r²SCAN+rVV10 single point with Bader charges (12 atoms, 84 k-points): 16 s on 16 vCPUs (Intel Xeon)."]}}